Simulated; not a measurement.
{"formula": "Sr2ScIrO6", "space_group": "C2/m", "property": "magnetic ordering temperature, exchange couplings and magnons", "method": {"name": "r²SCAN linear response, with a classical Monte Carlo", "program": "The DFT code and UppASD 6.0.2"}, "notes": ["These values belong to the calculated collinear order, which may well not be the real one, and another order would have others.", "The spins are turned slightly, with all the electrons free to relax, and the energy is mapped on E = −Σ J e·e over pairs of unit vectors, so a positive J favours parallel spins.", "The Curie–Weiss temperature is much rougher than an ordering temperature, and can have the wrong sign where couplings compete.", "A coupling's neighbours are the number of such pairs that an atom of its first site has, on average.", "An element's sites are numbered as they come in the structure.", "The values leave out spin–orbit coupling.", "The remaining notes are on the crystal's structure and ground state.", "Without a U, r²SCAN can turn an insulating oxide or halide with moments into a metal.", "The magnetic orders were compared without spin–orbit coupling, which is strong on Ir, and can change which is lowest.", "r²SCAN can give a metal moments that are too large, or that the real one lacks, and can choose the wrong order."], "caution": "Some of these results are doubtful; see the notes after them.", "values": {"curie_temperature_K": 211, "mean_field_temperature_K": 299, "curie_weiss_temperature_K": 299, "model_keeps_the_order": true, "magnon_bandwidth_meV": 129, "spin_wave_stiffness_meV_Å2": 266, "exchange_stiffness_pJ_per_m": 1.7, "mean_spins_with_what_they_induce_μB": {"Ir": 2.0}, "chief_couplings": [{"pair": "Ir–Ir", "distance_Å": 5.64, "neighbours": 10, "J_meV": 8.5}, {"pair": "Ir–Ir", "distance_Å": 5.68, "neighbours": 2, "J_meV": 7.8}, {"pair": "Ir–Ir", "distance_Å": 7.95, "neighbours": 2, "J_meV": -2.7}, {"pair": "Ir–Ir", "distance_Å": 8.0, "neighbours": 4, "J_meV": -3.0}, {"pair": "Ir–Ir", "distance_Å": 9.75, "neighbours": 14, "J_meV": {"from": -0.31, "to": -0.17}}]}, "structure": {"cell": {"a": 9.757, "b": 5.629, "c": 5.68, "beta": 125.43}, "sites": [["Sr", "4i", 0.2491, 0, 0.746], ["Sc", "2a", 0, 0, 0], ["Ir", "2d", 0, 0.5, 0.5], ["O", "4i", 0.2573, 0, 0.2042], ["O", "8j", 0.0279, 0.2563, 0.2854]], "relaxed_in": "r²SCAN", "starting_structure": "a calculated one from the Materials Project"}, "ground_state": {"method": "r²SCAN", "program": "dft", "energy_above_hull_meV_per_atom": 0, "magnetic_order": "ferromagnetic"}, "notes_on_the_results": {"notes": ["An oxide or a halide without a gap is often a false metal, whose couplings can be far from the real crystal's.", "In this calculation it is a metal. The moments on O1 (0.15 μB) and O2 (0.14 μB) count as induced, and not as spins. Induced moments are by Hirshfeld's partitioning.", "All of one atom's couplings add up to: Ir +77.4 meV. The model fades them out between 12 and 24 Å, and each sum is of the faded ones, though the chief couplings are given whole.", "In the model this order is stable against every small turn, so no spiral, canting or other order lies lower.", "The magnons are from linear spin-wave theory without anisotropy. The higher magnons would be broadened by the electrons' spin flips.", "The response is on a k-mesh of 729 points, with a smearing of 0.1 eV.", "A metal's distant couplings converge slowly. In our test on 142 metals of up to 16 atoms, by the force theorem, a k-mesh 1.5 times as fine, with the couplings faded out by 36 Å, changed the mean-field temperature by a median 1%. It changed those stiffnesses and magnon speeds that we would give as values by a median 3%, and one in ten by over 14%, and it reversed the order's stability against small turns in 9 of the metals.", "The remaining notes are on the crystal's structure and ground state.", "By the formula's charges, its Ir has four 5d electrons, and in an octahedron spin–orbit coupling usually leaves such an ion with no moment (J = 0). So the real crystal may well have no moments on Ir, and no order of them. In our tests K₂OsBr₆ and Ba₂YIrO₆ kept their moments even with the coupling, though both are really non-magnetic (Warzanowski et al., doi:10.1103/PhysRevB.108.125120, 2023; and Hammerath et al., arXiv:1707.06027, 2017)."]}, "run_times": {"this_property": ["r²SCAN single point (10 atoms, 5×5×5 k-mesh, spin-polarised, light settings): 10 s on 4 vCPUs (AMD EPYC).", "r²SCAN single point with exchange couplings (10 atoms, 9×9×9 k-mesh, spin-polarised): 15 min on 8 vCPUs (Intel Xeon).", "UppASD, classical Heisenberg Monte Carlo temperature scan with the model's ground state and spin waves (1 spin and 225 couplings per cell, supercells of some thousands of spins): 2.7 min on 2 vCPUs (Intel Xeon).", "Together these used 2.1 vCPU-hours."]}}